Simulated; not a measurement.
{"formula": "PbLuCuSe3", "space_group": "Cmcm", "property": "elastic stiffness", "method": {"name": "r²SCAN, from the stresses under strains of about 1% with the atoms relaxed, at 0 K", "program": "dft", "known_error": "In our tests of r²SCAN on semiconductors and insulators without moments, the bulk modulus was typically 6% from the measured one (167 crystals), and the shear modulus 4%, mostly too high (57)."}, "notes": ["The constants are the independent ones, in Voigt's notation, with x along a and y in the plane of a and b.", "The values leave out spin–orbit coupling.", "The remaining notes are on the crystal's structure and ground state.", "r²SCAN puts Cu's and Ag's filled d levels too high, so such a compound's gap is typically 0.6 to 1.1 eV too narrow, and can close.", "With spin–orbit coupling a gap in r²SCAN is usually too narrow, so it needn't be nearer the real one than the gap without."], "structure": {"cell": {"a": 4.012, "b": 13.524, "c": 10.418}, "sites": [["Pb", "4c", 0, 0.2432, 0.25], ["Lu", "4a", 0, 0, 0], ["Cu", "4c", 0, 0.5311, 0.25], ["Se", "4c", 0, 0.922, 0.25], ["Se", "8f", 0, 0.362, 0.5622]], "relaxed_in": "r²SCAN", "starting_structure": "a calculated one from the Materials Project"}, "values": {"bulk_modulus_GPa": null, "shear_modulus_GPa": null, "young_modulus_GPa": null, "poisson_ratio": null, "elastically_stable": false, "elastic_constants_GPa": {"C11": 118, "C12": 41.3, "C13": 26.3, "C22": 82.6, "C23": 36.4, "C33": 100, "C44": -2.8, "C55": 29.4, "C66": 38.7}, "density_g_per_cm3": 8.02}, "measured": ["Measured on CuLuPbSe3 (orthorhombic): density 8.09 g/cm³ (calculated from X-ray cell)."], "ground_state": {"method": "r²SCAN", "program": "dft", "energy_above_hull_meV_per_atom": 0, "magnetic_order": "none"}, "notes_on_the_results": {"notes": ["The crystal is mechanically unstable, and has no moduli: the strain ε₄ lowers its energy."]}, "run_times": {"this_property": ["r²SCAN relaxation in a fixed cell for the elastic constants, 7 runs (12 atoms, 80 k-points): from 11 s (2 steps) to 27 s (5 steps) on 16 vCPUs (AMD EPYC), summing to 2.1 min."]}}